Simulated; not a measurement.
{"formula": "SrSn3S4", "space_group": "Pm", "property": "point defect", "of": {"defect": "Gd on Sn's site", "site": ["Sn", "1a", 0.2075, 0, 0.5103]}, "method": {"name": "HSE06 supercell at one k-point, with the atoms held where r²SCAN+rVV10 left them after a search in PBEsol, and corrected for its size, with the 4f electrons of Gd held in the core, as many as Gd³⁺ has", "program": "VASP 6.6.1, with our DFT code for the band gap and the permittivities, and pydefect 0.10.1 for the correction", "known_error": "This sort of defect wasn't checked systematically, but donors' levels deeper than 0.1 eV were 0.3 eV from measured ones on average, and anion vacancies' 0.5 eV; any level at which the 4f shell of Gd gains or loses an electron is missing, and so is any charge that needs one."}, "notes": ["Only the nearest neighbours are listed, so longer bonds may be left out.", "A shallow level's depth isn't the hybrid's own, since the model takes its mass and permittivity from the study in r²SCAN."], "caution": "Some of these results are doubtful; see the notes after them.", "structure": {"cell": {"a": 4.332, "b": 4.044, "c": 11.374, "beta": 92.04}, "sites": [["Sr", "1a", 0, 0, 0], ["Sn", "1a", 0.2075, 0, 0.5103], ["Sn", "1b", 0.5227, 0.5, 0.7302], ["Sn", "1b", 0.7185, 0.5, 0.2417], ["S", "1a", 0.3308, 0, 0.2518], ["S", "1a", 0.9171, 0, 0.7372], ["S", "1b", 0.4901, 0.5, 0.956], ["S", "1b", 0.8238, 0.5, 0.4628]], "relaxed_in": "r²SCAN+rVV10", "starting_structure": "a calculated one from the Open Quantum Materials Database"}, "values": {"host_band_gap_eV": 1.08, "stable_charges": [1, 0], "further_charges_may_be_stable": true, "transition_levels": [{"charges": "+1/0", "above_valence_band_eV": 1.08, "below_conduction_band_eV": 0.0, "kind": "shallow donor"}]}, "ground_state": {"method": "r²SCAN+rVV10", "program": "our DFT code", "energy_above_hull_meV_per_atom": 32, "magnetic_order": "none"}, "notes_on_the_results": {"notes": ["Charges from +1 to −1 were calculated, in a supercell of 48 atoms whose images lie 9.6 Å apart. There, at one mean-value k-point, away from Γ, VASP relaxed twelve defect structures with PBEsol, and then, with r²SCAN+rVV10, the best at each charge that the defect held. A relaxation stops, often at its first step in the second functional, once it is predicted to gain under 4 meV more in the first or 8 meV in the second, and that gain is counted. One that runs out of steps may have up to 50 meV left. The size correction (after Kumagai and Oba) uses a static permittivity of 20 to 37 by axis. Of three sites it is on the one that is lowest at a charge of +1, by 0.25 and 0.28 eV in PBEsol. Its other charges were started only there, and on another site its levels may differ.", "VASP then ran HSE06 on two of the defect's structures and on the perfect cell, with the atoms held. Those are the states that were stable in r²SCAN or might become so, and the hybrid hasn't tested any other charge. The valence-band top is the perfect cell's highest level, moved by r²SCAN's step from its k-point to the true top, and the gap of 1.1 eV is HSE06's by our DFT code. These values leave out spin–orbit coupling, which narrows the ground state's gap by 0.05 eV.", "As the Fermi level rises through the gap, the defect's charge goes from +1 to 0. (+1/0) is shallow: no deeper state of its electron was found, and a hydrogen-like model with a calculated band mass of 0.26 free-electron masses binds it by under 0.01 eV. No negative state was found to be stable in the gap.", "Counting from the valence-band top, the study from r²SCAN+rVV10's energies, in the same gap, has (+1/0) shallow, under 0.01 eV from the conduction-band bottom by a hydrogen-like model.", "At a charge of +1, it has 6 S at 2.77 to 2.98 Å, where Sn had 4 S at 2.66 to 3.01 Å, and lies 0.3 Å off the site.", "In HSE06 some of the charge is in a band at a charge of 0, so that state is left out.", "The 4f electrons of Gd are held in the core, so any band edge, level or trapping that they would bring is left out. At a charge of −1 the extra electrons spread widely from each of the search's usual starting structures that settled in PBEsol, whose conduction band lies too low. So four distorted starting structures were relaxed again at a k-point where that band lies 0.74 eV higher. None gave a settled structure with those electrons localised in the gap. A DX centre isn't ruled out.", "These further numbers aren't settled. A state at a charge of 0 isn't counted, since some of the charge is in a band. If it is counted, then by HSE06's own states, at +1 and 0, (+1/0) lies 0.10 eV inside the conduction band. The energy of so spread an electron depends on the cell. At its one k-point, the perfect crystal's lowest empty level lies 0.26 eV above the conduction-band bottom, and the electron gains up to 0.11 eV by exchange with itself.", "The remaining notes are on the crystal's structure and ground state.", "At its size, the gap in r²SCAN+rVV10 is typically 20 to 40% too narrow, by our tests, and can be under half the real one."]}, "run_times": {"this_property": ["Our DFT code, r²SCAN single point (8 atoms, 50 k-points): 10 s on 4 vCPUs (Intel Xeon Platinum 8259CL).", "Our DFT code, r²SCAN single point (8 atoms, 196 k-points): 3 s on one H100 GPU.", "Our DFT code, r²SCAN single point with band energies, 4 runs (8 atoms, 50 k-points): from 8 s (bands at 19 k-points) to 20 s (bands at 27 k-points) on 4 vCPUs, summing to 49 s.", "Our DFT code, r²SCAN single point with band energies (8 atoms, 50 k-points, bands at 41 k-points): 3 s on one H100 GPU.", "Our DFT code, HSE06 single point with band energies (8 atoms, 105 k-points, bands at 7 k-points): 3.3 min on 16 vCPUs (AMD EPYC).", "Our DFT code, r²SCAN single point with band energies (8 atoms, 96 k-points, bands at 4 k-points): 11 s on 4 vCPUs (AMD EPYC).", "Our DFT code, r²SCAN DFPT Γ-point phonons, permittivity and Born charges with their ground state (8 atoms, 120 k-points, 360-point k-mesh for the density and further k-points of its own for the field's response): 2.1 min on 16 vCPUs (AMD EPYC).", "pydefect, finite-size charge corrections, 12 runs: 2 to 3 s each on 4 vCPUs, summing to 28 s.", "Its runs, timed or not, include those on the perfect crystal, and the semilocal search for the defect's structures."]}}